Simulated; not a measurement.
{"material": "amorphous Si₅₃Mg₃₁Sr₁₆ oxide", "family": "silicate glasses and oxynitrides", "design": {"base": "Si", "second": "Sr", "second_percent": 16, "third": "Mg", "third_percent": 31, "fourth": null, "fourth_percent": 0, "nitrogen": 0}, "nominal_atomic_percent": {"Mg": 12.25, "O": 60.47, "Si": 20.95, "Sr": 6.32}, "method": "One cell of this glass, which learned potentials quenched from the melt and DFT then relaxed. One cell's values scatter about the glass's. Springs kept the hot anions from pairing. So fast a quench leaves more disorder than a real glass has, and the composition may really crystallise or unmix. VASP then calculated the cells in r²SCAN+rVV10 at one k-point, without spin. A learned potential proposes how the ions follow a strain or a field, and directions in which it slides are pinned. That can leave one cell's modulus a fifth too high. The moduli are Voigt's averages, an upper bound. Neighbours are counted within 1.32 times the cation's usual distance to its three nearest anions, and their means are over the cations. The mean bond length averages each kind of bond's median. The formation energy is from the elements' crystals and molecules, with no correction. The electrons' responses are plain r²SCAN's. The spectrum is of independent electrons on a finer mesh, with the empty bands raised by HSE06's shift. Tauc's line is fitted where α is 30,000 to 200,000 per cm, and no gap is given where it ends well below the cells' lowest transitions. The index is at 633 nm, from ε∞ in a finite field, with that spectrum's dispersion.", "check_against_measurements": {"summary": "Against measurements on dense films and bulk glasses of oxides and oxynitrides, this method's mean error, and its root-mean-square error in a change, were: density 1% low and 5% (45 cases); Young's modulus 18% low and 21% (29 cases); index 1% high and 3% (34 cases); dielectric constant κ 3% low and 37% (76 cases); Tauc gap 13% low and 23% (31 cases, and 1 with no value). Over amorphous materials of all sorts, they were 1% high and 2% for 50 bond lengths, and 1% high and 13% for 53 coordination numbers. No formation energy or thermal conductivity was compared.", "properties": {"density": {"bar": "met", "least_change_taken_as_resolved": "12%"}, "Young's modulus": {"bar": "missed, with an error in a change of 21% (23% among films), against a bar of 11% and 64% for predicting no change", "least_change_taken_as_resolved": "26%"}, "refractive index": {"bar": "missed, with an error in a change of 4.1% among films, against a bar of 3.5% and 19% for predicting no change", "least_change_taken_as_resolved": "7%"}, "dielectric constant κ": {"bar": "missed, with an error in a change of 37% (45% among films), against a bar of 15% and 90% for predicting no change", "least_change_taken_as_resolved": "45%"}, "Tauc gap": {"bar": "missed, with an error in a change of 23%, against a bar of 9% and 39% for predicting no change", "least_change_taken_as_resolved": "26%"}, "mean bond length": {"bar": "missed, with an error in a change of 2.7% among films, against a bar of 2% and 22% for predicting no change", "least_change_taken_as_resolved": "4%"}, "mean coordination number": {"bar": "missed, with an error in a change of 13% (15% among films), against a bar of 10% and 69% for predicting no change", "least_change_taken_as_resolved": "17%"}}}, "atoms_in_the_cell": {"Mg": 12, "O": 60, "Si": 21, "Sr": 6}, "density_g_per_cm3": 2.953, "youngs_modulus_gpa": 80.797, "mean_coordination": 4.718, "mean_bond_length_angstrom": 1.979, "formation_energy_ev_per_atom": -3.08, "static_dielectric_constant": 6.31, "refractive_index": 1.578, "tauc_gap_ev": 6.238, "bulk_modulus_gpa": 55.201, "shear_modulus_gpa": 32.163, "electronic_dielectric_constant": 2.457, "hse06_gap_between_levels_at_gamma_ev": 5.737, "failures": [], "structure_from_the_learned_potential": {"cubic_cell_side_angstrom": 11.031, "positions_angstrom": {"Mg": [[10.647, 3.832, 6.463], [1.522, 9.435, 1.088], [8.056, 8.727, 5.358], [4.784, 2.153, 8.608], [7.519, 9.756, 2.221], [3.757, 10.269, 8.24], [9.045, 2.263, 8.361], [8.267, 3.692, 0.517], [2.764, 3.316, 1.763], [10.598, 2.986, 3.211], [1.87, 8.522, 6.719], [7.265, 4.383, 3.297]], "O": [[0.492, 2.863, 5.18], [4.502, 4.32, 10.907], [8.212, 5.566, 1.093], [5.791, 2.083, 10.269], [10.18, 0.05, 0.373], [7.096, 10.027, 6.514], [1.789, 4.933, 0.972], [3.797, 4.681, 2.758], [4.781, 4.121, 8.246], [10.213, 0.698, 2.921], [8.171, 5.465, 4.736], [0.453, 7.449, 7.994], [1.303, 7.76, 5.11], [4.186, 6.512, 9.515], [8.061, 8.118, 1.443], [10.474, 9.463, 9.322], [9.455, 0.882, 5.462], [1.654, 2.681, 10.807], [10.728, 3.507, 8.315], [5.57, 10.064, 2.368], [8.423, 2.752, 3.915], [9.863, 7.482, 4.119], [7.887, 0.516, 1.564], [5.036, 0.14, 5.074], [8.396, 10.04, 3.928], [4.326, 2.125, 1.403], [9.664, 2.584, 1.322], [0.656, 8.462, 2.53], [3.197, 1.066, 9.21], [6.521, 7.663, 5.083], [6.34, 6.321, 2.717], [2.083, 9.199, 8.609], [4.779, 5.8, 4.942], [5.288, 0.533, 7.667], [2.049, 0.083, 0.272], [3.181, 10.176, 3.64], [6.937, 1.538, 5.786], [6.59, 3.423, 1.449], [10.894, 9.862, 4.699], [2.376, 4.722, 9.369], [0.509, 0.875, 9.279], [10.43, 5.779, 6.068], [8.569, 3.72, 9.647], [10.89, 4.883, 10.447], [5.098, 9.083, 9.529], [6.637, 7.118, 8.64], [5.969, 7.095, 0.222], [3.426, 8.986, 1.328], [5.72, 3.58, 4.26], [2.516, 1.116, 5.199], [1.609, 2.52, 3.026], [8.761, 3.138, 6.612], [9.436, 5.902, 8.459], [4.397, 7.847, 3.397], [0.99, 7.962, 10.774], [10.432, 4.992, 3.411], [3.214, 9.861, 6.359], [9.075, 7.96, 6.87], [3.123, 3.603, 5.051], [8.933, 0.496, 9.056]], "Si": [[7.188, 6.792, 1.314], [5.565, 6.955, 4.077], [9.889, 4.531, 9.212], [5.354, 2.996, 0.483], [4.011, 4.883, 9.413], [9.735, 10.883, 4.239], [9.691, 5.886, 4.511], [9.413, 0.997, 1.49], [10.271, 0.003, 9.777], [6.119, 0.228, 6.323], [1.398, 4.293, 10.6], [5.5, 7.508, 9.677], [0.809, 8.505, 9.287], [1.865, 1.163, 10.148], [4.182, 9.303, 2.706], [0.279, 8.385, 4.088], [8.399, 2.138, 5.401], [1.95, 2.531, 4.604], [10.109, 6.849, 7.307], [3.428, 10.83, 5.107], [4.318, 4.358, 4.225]], "Sr": [[7.841, 9.268, 8.597], [6.685, 5.502, 6.793], [4.588, 10.951, 0.159], [6.129, 1.457, 3.171], [3.609, 6.501, 1.242], [10.55, 6.577, 1.386]]}}, "structure_relaxed_by_dft": {"cubic_cell_side_angstrom": 11.0, "positions_angstrom": {"Mg": [[10.64, 3.833, 6.467], [1.519, 9.417, 1.089], [8.043, 8.697, 5.345], [4.765, 2.158, 8.567], [7.504, 9.732, 2.222], [3.748, 10.244, 8.209], [9.009, 2.242, 8.34], [8.237, 3.669, 0.51], [2.747, 3.311, 1.749], [10.572, 2.985, 3.186], [1.909, 8.452, 6.708], [7.251, 4.38, 3.28]], "O": [[0.47, 2.861, 5.157], [4.453, 4.313, 10.879], [8.18, 5.535, 1.101], [5.775, 2.091, 10.229], [10.177, 0.02, 0.374], [7.084, 10.0, 6.482], [1.745, 4.914, 0.982], [3.786, 4.673, 2.736], [4.742, 4.121, 8.214], [10.2, 0.702, 2.913], [8.144, 5.458, 4.723], [0.476, 7.395, 7.98], [1.322, 7.694, 5.105], [4.142, 6.512, 9.487], [8.031, 8.096, 1.43], [10.467, 9.409, 9.293], [9.453, 0.888, 5.456], [1.633, 2.675, 10.767], [10.696, 3.491, 8.317], [5.562, 10.052, 2.363], [8.418, 2.751, 3.885], [9.842, 7.476, 4.122], [7.875, 0.513, 1.538], [5.019, 0.158, 5.052], [8.395, 10.014, 3.919], [4.307, 2.114, 1.398], [9.658, 2.573, 1.287], [0.683, 8.417, 2.528], [3.19, 1.07, 9.171], [6.494, 7.647, 5.096], [6.322, 6.305, 2.726], [2.112, 9.15, 8.588], [4.747, 5.788, 4.939], [5.281, 0.532, 7.647], [2.05, 0.085, 0.267], [3.159, 10.162, 3.618], [6.93, 1.545, 5.76], [6.564, 3.422, 1.451], [10.906, 9.837, 4.693], [2.328, 4.734, 9.34], [0.505, 0.864, 9.233], [10.402, 5.768, 6.053], [8.502, 3.706, 9.604], [10.815, 4.876, 10.434], [5.112, 9.059, 9.501], [6.618, 7.061, 8.626], [5.924, 7.052, 0.234], [3.425, 8.976, 1.304], [5.707, 3.574, 4.252], [2.494, 1.113, 5.208], [1.605, 2.495, 3.01], [8.744, 3.15, 6.594], [9.392, 5.892, 8.431], [4.376, 7.836, 3.39], [1.02, 7.913, 10.758], [10.405, 4.989, 3.388], [3.218, 9.815, 6.333], [9.069, 7.971, 6.862], [3.1, 3.601, 5.035], [8.901, 0.476, 9.044]], "Si": [[7.154, 6.764, 1.318], [5.541, 6.943, 4.077], [9.827, 4.52, 9.188], [5.328, 2.998, 0.481], [3.966, 4.882, 9.384], [9.738, 10.854, 4.236], [9.667, 5.876, 4.498], [9.408, 0.986, 1.474], [10.252, 10.975, 9.744], [6.11, 0.236, 6.296], [1.355, 4.284, 10.571], [5.479, 7.474, 9.659], [0.837, 8.454, 9.268], [1.858, 1.163, 10.109], [4.169, 9.289, 2.69], [0.306, 8.35, 4.089], [8.394, 2.146, 5.378], [1.932, 2.521, 4.591], [10.084, 6.839, 7.29], [3.412, 10.803, 5.09], [4.299, 4.35, 4.211]], "Sr": [[7.774, 9.252, 8.578], [6.667, 5.461, 6.783], [4.595, 10.925, 0.14], [6.126, 1.462, 3.152], [3.527, 6.507, 1.243], [10.507, 6.562, 1.381]]}}, "run_times": ["melt and quench on the learned potential PET-MAD-S 1.6, 6 runs (99 to 101 atoms): 6,225 to 6,498 s each on 4 vCPUs (AMD EPYC).", "r²SCAN+rVV10 relaxation in VASP, 6 runs (99 to 101 atoms): 276 to 686 s each on 16 vCPUs (Intel Xeon).", "r²SCAN response to a field in VASP, 4 runs (99 to 101 atoms): 688 to 1,376 s each on 16 vCPUs (AMD EPYC, Intel Xeon).", "r²SCAN+rVV10 force constants in VASP, 4 runs (99 to 101 atoms): 423 to 698 s each on 16 vCPUs (AMD EPYC, Intel Xeon).", "r²SCAN+rVV10 elastic constants in VASP, 6 runs (99 to 101 atoms): 650 to 859 s each on 16 vCPUs (AMD EPYC, Intel Xeon).", "HSE06 levels in VASP, 4 runs (99 to 101 atoms): 93 to 112 s each on 16 vCPUs (Intel Xeon).", "r²SCAN optical spectrum in VASP, 4 runs (99 to 101 atoms): 392 to 1,141 s each on 16 vCPUs (AMD EPYC, Intel Xeon)."]}